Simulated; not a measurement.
{"formula": "NiPdCu2", "space_group": "P4/mmm", "property": "plasma frequency and Fermi velocity", "method": {"name": "r²SCAN", "program": "The DFT code and BoltzTraP2 26.3.1", "known_error": "In our tests on 28 metals, its plasma frequencies missed the measured ones by 13% in the median and were mostly too high, most of all in the magnets Fe and FeSn, at 1.7 and 2.6 times the measured."}, "notes": ["The sums over the Fermi surface are at 300 K, without spin–orbit coupling, averaged over magnetic domains. The plasma frequency is Drude's, unscreened. All electrons are taken to have one mean free path λ, which isn't calculated. Correlations that make electrons heavier are left out.", "These are the figures of the magnetic order that is given, and can change much with that order.", "The remaining notes are on the crystal's structure and ground state.", "r²SCAN can give a metal moments that are too large, or that the real one lacks, and can choose the wrong order."], "caution": "Some of these results are doubtful; see the notes after them.", "structure": {"cell": {"a": 3.646, "c": 3.668}, "sites": [["Ni", "1a", 0, 0, 0], ["Pd", "1c", 0.5, 0.5, 0], ["Cu", "2e", 0, 0.5, 0.5]], "relaxed_in": "r²SCAN", "starting_structure": "a calculated one from the Alexandria database"}, "values": {"plasma_frequency_eV": 4.85, "rms_fermi_velocity_1e5_m_per_s": 4.27, "resistivity_times_mean_free_path_1e-16_ohm_m2": 10.4, "lowest_plasma_frequency_eV": 4.5, "highest_plasma_frequency_eV": 5.5, "resistivity_times_mean_free_path_along_best_axis_1e-16_ohm_m2": 8.98, "resistivity_times_mean_free_path_along_worst_axis_1e-16_ohm_m2": 11.3}, "ground_state": {"method": "r²SCAN", "program": "dft", "energy_above_hull_meV_per_atom": 88, "magnetic_order": "antiferromagnetic"}, "notes_on_the_results": {"notes": ["The plasma frequency is 4.50 eV in the ab plane and 5.50 along c, with a root mean square of 4.85. On their own k-mesh, these sums have 0.60 states per eV and atom at the Fermi level.", "The resistivity times λ is 11.3 × 10⁻¹⁶ Ω m² in the ab plane and 8.98 along c, with a harmonic mean of 10.4.", "A check of the slopes at some points suggests that the interpolation makes the plasma frequency about 3% too low.", "The remaining notes are on the crystal's structure and ground state.", "In its magnetic order, a distortion strains the crystal by up to 0.3%, which is averaged out in the structure that is given."]}, "run_times": {"this_property": ["r²SCAN single point with band energies, 54 runs (8 atoms, 2,156 k-points, spin-polarised): from 23 s to 1.7 min (both of those: bands at 487 k-points) on 16 vCPUs, summing to 52 min.", "BoltzTraP2, band interpolation and Boltzmann transport, 4 runs (8 atoms): from 15 s (14 bands, 343 irreducible k-points) to 52 s (16 bands, 2,366 irreducible k-points) on 4 vCPUs (AMD EPYC), summing to 1.9 min.", "BoltzTraP2, band interpolation and Boltzmann transport, 2 runs (8 atoms, 16 bands): 2.7 min (6,336 irreducible k-points) and 11 min (12,972 irreducible k-points) on 32 vCPUs (Intel Xeon).", "Together these used 21 vCPU-hours."]}}